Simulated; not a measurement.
{"formula": "Pr3Si2O7Cl3", "space_group": "P2_1", "property": "lattice thermal conductivity", "of": {"temperature_K": 600}, "method": {"name": "the phonons' Boltzmann equation with three-phonon, four-phonon and isotope scattering, and wave-like tunnelling between branches, on forces from r²SCAN", "program": "Our DFT code, phono3py 4.13 and FourPhonon 1.3, with our own scripts for the force constants", "known_error": "In our test of r²SCAN near 300 K on 7 crystals with such strongly damped phonons, it was typically a factor of 1.4 from the measured value, and mostly too low."}, "notes": ["The conductivity is a mean over directions, for the perfect lattice as it is at 0 K, whether or not that survives to this temperature.", "The force constants were fitted to the forces in 142 randomly displaced supercells, with Born charges found by perturbation theory in our DFT code with r²SCAN.", "The strongest bonds set the cubic forces' share, which says little of a loosely held atom.", "The carriers' medians are weighted by the heat that each mode carries, and that of the free path needn't be the product of the other two. These medians follow whichever modes still carry the heat, so more scattering can raise them.", "Branches are counted from the lowest at each wavevector.", "The phonons' mesh has 189 wavevectors, and a listed mode's share of the heat is that of all its equivalent wavevectors together. The modes nearest Γ also stand for the longer waves that the mesh misses, so their shares, and those of the lowest frequencies, depend on the mesh.", "Tunnelling between branches is in the conductivity, and is left out of the shares of the heat and of the medians.", "The 4f levels of Pr, which scatter phonons and hold heat in a real crystal, are left out.", "An element's sites are numbered in the order in which the structure lists them.", "Wavevectors q are in the reciprocal axes of the conventional cell.", "Our tests of these vibrations against measurement had no crystal with a partly filled 4f shell in the core.", "The remaining notes are on the crystal's structure and ground state.", "Pr is calculated as trivalent, with its 4f electrons held in the core, so their moment and levels are left out. Its PAW file is pslibrary's, regenerated with an added f projector that was set by agreement with VASP.", "Pr's filled 4f level can really lie above the anions' bands, and narrow the gap greatly.", "The gap in r²SCAN is usually too narrow, unless a real 4f level lies inside it."], "caution": "Some of these results are doubtful; see the notes after them.", "values": {"conductivity_W_per_m_K": 0.95, "conductivity_by_axis_W_per_m_K": {"a": 1.1, "b": 0.82, "c": 1.0}, "isotopically_pure_conductivity_W_per_m_K": 0.96, "conductivity_in_100_nm_grains_W_per_m_K": 0.88, "conductivity_by_axis_within_one_100_nm_grain_W_per_m_K": {"a": 0.96, "b": 0.77, "c": 0.92}, "frequency_below_which_heat_is_carried_in_100_nm_grains_cm-1": {"50%": 45, "90%": 419}, "percent_of_heat_by_the_lowest_three_branches_in_100_nm_grains": 66, "lattice_thermal_diffusivity_mm2_per_s": 0.41, "isochoric_heat_capacity_MJ_per_m3_K": 2.35, "heat_carriers": {"median_free_path_nm": 8.7, "median_speed_km_per_s": 2.8, "median_lifetime_ps": 3.3, "percent_of_heat_capacity_that_carries_half_the_heat": 0.35}, "frequency_below_which_heat_is_carried_cm-1": {"50%": 43, "90%": 290}, "percent_of_heat_by_frequency_cm-1": {"0 to 100": 80, "100 to 200": 7, "200 to 300": 3, "300 to 400": 1, "400 to 500": 1, "500 to 600": 3, "over 600": 4}, "percent_of_heat_by_branch": {"1": 24, "2": 31, "3": 16, "4": 3, "5": 3, "6": 1, "7 to 90": 22}, "modes_that_carry_the_most_heat": [{"branch": 3, "at": "q = (0, 0, 1/7)", "equivalent_wavevectors": 2, "frequency_cm-1": 36, "speed_km_per_s": 5.3, "lifetime_ps": 6.5, "percent_of_heat": 4.3}, {"branch": 3, "at": "q = (1/9, 0, 2/63)", "equivalent_wavevectors": 2, "frequency_cm-1": 45, "speed_km_per_s": 5.2, "lifetime_ps": 5.1, "percent_of_heat": 3.8}, {"branch": 2, "at": "q = (0, 1/3, 0)", "equivalent_wavevectors": 2, "frequency_cm-1": 28, "speed_km_per_s": 3.0, "lifetime_ps": 9.4, "percent_of_heat": 3.4}, {"branch": 3, "at": "q = (1/9, 0, −1/9)", "equivalent_wavevectors": 2, "frequency_cm-1": 41, "speed_km_per_s": 5.2, "lifetime_ps": 4.4, "percent_of_heat": 3.3}, {"branch": 1, "at": "q = (1/9, 0, −1/9)", "equivalent_wavevectors": 2, "frequency_cm-1": 21, "speed_km_per_s": 2.9, "lifetime_ps": 14, "percent_of_heat": 3.2}, {"branch": 2, "at": "q = (0, 0, 1/7)", "equivalent_wavevectors": 2, "frequency_cm-1": 20, "speed_km_per_s": 3.2, "lifetime_ps": 13, "percent_of_heat": 3.1}, {"branch": 2, "at": "q = (1/9, 0, 2/63)", "equivalent_wavevectors": 2, "frequency_cm-1": 25, "speed_km_per_s": 3.1, "lifetime_ps": 12, "percent_of_heat": 3.0}, {"branch": 1, "at": "q = (0, 0, 1/7)", "equivalent_wavevectors": 2, "frequency_cm-1": 20, "speed_km_per_s": 3.0, "lifetime_ps": 13, "percent_of_heat": 2.8}], "heat_capacity_weighted_anharmonic_linewidth_percent_of_frequency": 5.9, "cubic_forces_at_classical_thermal_displacements_percent_of_harmonic": 19, "four_phonon_percent_of_heat_carrying_phonons_scattering": 15, "tunnelling_percent_of_conductivity": 44}, "structure": {"cell": {"a": 5.329, "b": 12.132, "c": 7.968, "beta": 110.73}, "sites": [["Pr", "2a", 0.1115, 0, 0.0802], ["Pr", "2a", 0.1755, 0.4775, 0.4697], ["Pr", "2a", 0.3562, 0.7539, 0.7977], ["Si", "2a", 0.2208, 0.1629, 0.4351], ["Si", "2a", 0.4303, 0.0507, 0.8166], ["O", "2a", 0.0445, 0.5943, 0.6925], ["O", "2a", 0.129, 0.289, 0.4026], ["O", "2a", 0.2238, 0.9479, 0.8035], ["O", "2a", 0.2559, 0.1224, 0.638], ["O", "2a", 0.2834, 0.5132, 0.1929], ["O", "2a", 0.4429, 0.112, -0.002], ["O", "2a", 0.47, 0.1253, 0.3759], ["Cl", "2a", 0.0152, 0.755, 0.0048], ["Cl", "2a", 0.2871, 0.8781, 0.4425], ["Cl", "2a", 0.3754, 0.3817, 0.8332]], "relaxed_in": "r²SCAN", "starting_structure": "a measured one from the Crystallography Open Database"}, "ground_state": {"method": "r²SCAN", "program": "our DFT code", "energy_above_hull_meV_per_atom": 1, "magnetic_order_without_4f_moments": "none"}, "notes_on_the_results": {"notes": ["The conductivity would be 11% higher without four-phonon scattering, and unchanged in the relaxation-time approximation.", "Our own correction for the longest sound waves, which phono3py's mesh samples poorly, gives 11% of the conductivity.", "The grains' walls are taken to scatter every phonon. The conductivity in grains includes 0.42 W/(m K) of tunnelling, which was calculated again with the walls' scattering added to the modes' widths. The values by axis within one grain include tunnelling.", "Tunnelling isn't calculated again for the mean values without four-phonon scattering and with one isotope of each element, but is held at 0.42 W/(m K).", "By the fitted force constants, the lowest optical mode at Γ is 59 cm⁻¹, with 71% of its kinetic energy on Pr (38% on Pr1 and 27% on Pr2) and 14% on O; and the lowest mode of the waves that double the cell, at q = (0, 1/2, 0), is 40 cm⁻¹, moving the atoms mostly along c, with 64% of its kinetic energy on Pr (25% on Pr1 and 22% on Pr2), 16% on O and 13% on Cl. Under 40 cm⁻¹ the fit can be off by tens of cm⁻¹, and can hide a weak instability. A mode can be low because its atoms are heavy, so these shares needn't show which atom is held most loosely.", "At 600 K its phonons are strongly damped. Heat then also shifts their frequencies, which is left out, and can change the value by a third or more.", "A separate calculation of its harmonic spectrum, by frozen waves, found no imaginary mode at its own wavevectors."]}, "run_times": {"this_property": ["Drawing of randomly displaced supercells: 6 s on 4 vCPUs (AMD EPYC).", "Our DFT code, r²SCAN single point, 146 runs: from 7 s (90 atoms, 2 k-points) to 71 s (150 atoms, 6 k-points) on 16 vCPUs, summing to 60 min.", "Our DFT code, r²SCAN DFPT permittivity and Born charges with their ground state (30 atoms, 24 k-points, 96-point k-mesh for the field's response in a reduced basis): 6.9 min on 16 vCPUs (Intel Xeon).", "phono3py and FourPhonon, phonon Boltzmann transport with three-phonon scattering and randomly sampled four-phonon processes, after a fit of force constants to given forces (30 atoms, 189 three-phonon q-points): 24 min on 32 vCPUs (Intel Xeon).", "Together these used 31 vCPU-hours."]}}